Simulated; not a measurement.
{"material": "amorphous Hf₈₀Zr₂₀ oxide", "family": "amorphous high-κ oxides", "design": {"base": "Hf", "second": "Zr", "second_percent": 20, "third": null, "third_percent": 0, "fourth": null, "fourth_percent": 0, "nitrogen": 0}, "nominal_atomic_percent": {"Hf": 26.67, "O": 66.67, "Zr": 6.67}, "method": "One cell of this glass, which learned potentials quenched from the melt and DFT then relaxed. One cell's values scatter about the glass's. Springs kept the hot anions from pairing. So fast a quench leaves more disorder than a real glass has, and the composition may really crystallise or unmix. VASP then calculated the cells in r²SCAN+rVV10 at one k-point, without spin. A cell counts as relaxed if no force is over 0.15 eV/Å. A learned potential proposes how the ions follow a strain or a field, and directions in which it slides are pinned. That can leave one cell's modulus a fifth too high. The moduli are Voigt's averages, an upper bound. Neighbours are counted within 1.32 times the cation's usual distance to its three nearest anions, and their means are over the cations. The mean bond length averages each kind of bond's median. The formation energy is from the elements' crystals and molecules, whose runs had their own cutoff and k-meshes, with no correction. The electrons' responses are plain r²SCAN's. The spectrum is of independent electrons on a finer mesh, with the empty bands raised by HSE06's shift. Tauc's line is fitted where α is 30,000 to 200,000 per cm, and no gap is given where it ends well below the cells' lowest transitions. The index is at 633 nm, from ε∞ in a finite field, with that spectrum's dispersion.", "check_against_measurements": {"summary": "Against measurements on dense films and bulk glasses of oxides and oxynitrides, this method's mean error, and its root-mean-square error in a change, were: density 1% low and 5% (45 cases); Young's modulus 18% low and 21% (29 cases); index 1% high and 3% (34 cases); dielectric constant κ 3% low and 37% (76 cases); Tauc gap 13% low and 23% (31 cases, and 1 with no value). Over amorphous materials of all sorts, they were 1% high and 2% for 50 bond lengths, and 1% high and 13% for 53 coordination numbers. No formation energy or thermal conductivity was compared.", "properties": {"density": {"bar": "met", "least_change_taken_as_resolved": "12%"}, "Young's modulus": {"bar": "missed, with an error in a change of 21% (23% among films), against a bar of 11% and 64% for predicting no change", "least_change_taken_as_resolved": "26%"}, "refractive index": {"bar": "missed, with an error in a change of 4.1% among films, against a bar of 3.5% and 19% for predicting no change", "least_change_taken_as_resolved": "7%"}, "dielectric constant κ": {"bar": "missed, with an error in a change of 37% (45% among films), against a bar of 15% and 90% for predicting no change", "least_change_taken_as_resolved": "57%"}, "Tauc gap": {"bar": "missed, with an error in a change of 23%, against a bar of 9% and 39% for predicting no change", "least_change_taken_as_resolved": "26%"}, "mean bond length": {"bar": "missed, with an error in a change of 2.7% among films, against a bar of 2% and 22% for predicting no change", "least_change_taken_as_resolved": "4%"}, "mean coordination number": {"bar": "missed, with an error in a change of 13% (15% among films), against a bar of 10% and 69% for predicting no change", "least_change_taken_as_resolved": "17%"}}}, "atoms_in_the_cell": {"Hf": 27, "O": 68, "Zr": 7}, "density_g_per_cm3": 8.354, "youngs_modulus_gpa": 134.692, "mean_coordination": 6.353, "mean_bond_length_angstrom": 2.107, "formation_energy_ev_per_atom": -3.69, "static_dielectric_constant": 18.052, "refractive_index": 2.077, "tauc_gap_ev": 5.365, "bulk_modulus_gpa": 110.3, "shear_modulus_gpa": 51.945, "electronic_dielectric_constant": 4.188, "hse06_gap_between_levels_at_gamma_ev": 5.138, "failures": [], "structure_from_the_learned_potential": {"cubic_cell_side_angstrom": 11.004, "positions_angstrom": {"Hf": [[4.869, 1.28, 8.843], [10.794, 2.908, 7.759], [9.501, 3.84, 2.718], [3.065, 9.959, 3.581], [3.298, 5.092, 1.61], [3.379, 2.702, 3.542], [5.137, 4.187, 6.27], [0.505, 7.019, 3.329], [2.524, 1.587, 6.473], [6.342, 3.226, 1.431], [7.533, 1.686, 4.869], [7.852, 6.205, 0.181], [1.14, 4.45, 5.155], [8.341, 4.565, 6.238], [2.597, 3.686, 9.088], [7.215, 7.2, 7.875], [3.525, 1.201, 0.729], [0.292, 4.994, 0.072], [0.075, 1.198, 1.348], [10.225, 10.602, 7.109], [3.007, 7.352, 5.649], [8.204, 8.355, 4.853], [4.942, 8.203, 1.47], [1.882, 10.631, 9.394], [10.051, 8.184, 9.696], [0.339, 0.7, 4.42], [7.874, 1.668, 8.05]], "O": [[7.312, 8.976, 6.528], [0.459, 3.943, 9.317], [6.155, 9.709, 0.945], [3.901, 2.599, 10.229], [1.239, 0.165, 2.69], [9.416, 9.065, 8.079], [5.592, 1.411, 0.928], [10.218, 1.854, 3.177], [3.995, 9.121, 5.466], [6.622, 4.756, 5.028], [2.551, 4.611, 3.543], [8.609, 0.788, 6.265], [3.653, 7.043, 0.243], [10.449, 4.303, 6.278], [4.021, 0.381, 7.209], [4.451, 3.143, 7.936], [6.844, 2.706, 6.462], [6.541, 5.198, 7.597], [5.4, 8.256, 7.908], [6.646, 6.957, 1.588], [3.872, 5.302, 8.92], [7.362, 4.264, 10.867], [9.6, 5.572, 1.07], [4.963, 9.352, 3.149], [3.059, 9.362, 1.494], [1.864, 3.666, 6.974], [0.43, 9.513, 10.394], [3.863, 0.045, 10.04], [8.659, 6.678, 9.251], [7.592, 4.546, 2.453], [4.088, 2.621, 5.445], [4.157, 5.747, 5.601], [10.629, 3.193, 1.039], [2.002, 1.676, 8.49], [4.32, 6.569, 2.711], [8.438, 6.608, 6.282], [8.735, 3.361, 4.616], [1.059, 10.218, 7.673], [8.834, 3.497, 7.946], [5.02, 3.84, 2.927], [6.159, 6.531, 9.761], [0.307, 1.425, 6.39], [1.426, 6.235, 1.621], [0.266, 8.522, 1.872], [7.211, 1.79, 2.842], [10.318, 10.111, 5.129], [6.116, 0.196, 4.883], [0.458, 6.829, 10.159], [2.737, 8.809, 9.723], [1.592, 2.485, 4.543], [4.991, 4.529, 0.531], [2.252, 0.119, 5.072], [8.796, 8.225, 0.269], [10.804, 4.995, 3.6], [9.619, 7.665, 3.567], [2.792, 2.859, 1.624], [6.441, 0.18, 8.081], [4.006, 0.78, 2.81], [6.517, 2.453, 9.338], [1.19, 6.436, 5.261], [2.254, 4.629, 10.886], [7.929, 9.785, 3.299], [2.715, 7.351, 7.532], [6.649, 7.422, 4.308], [2.026, 8.274, 3.91], [9.599, 10.978, 1.142], [1.567, 0.895, 0.029], [9.796, 1.149, 8.555]], "Zr": [[6.155, 10.924, 2.504], [3.98, 7.344, 9.052], [9.341, 9.186, 1.915], [5.517, 10.021, 6.485], [5.692, 4.421, 9.54], [1.77, 8.131, 0.45], [6.101, 5.808, 3.358]]}}, "structure_relaxed_by_dft": {"cubic_cell_side_angstrom": 10.917, "positions_angstrom": {"Hf": [[4.763, 1.177, 8.902], [10.679, 2.774, 7.751], [9.358, 3.78, 2.764], [3.059, 9.912, 3.586], [3.412, 5.179, 1.522], [3.291, 2.679, 3.427], [4.984, 4.172, 6.462], [0.547, 6.891, 3.255], [2.606, 1.619, 6.435], [6.29, 3.196, 1.242], [7.119, 2.07, 4.914], [8.04, 6.375, 0.28], [1.057, 4.359, 5.128], [8.307, 4.675, 6.296], [2.605, 3.555, 9.058], [7.412, 7.479, 7.864], [3.399, 0.814, 0.769], [0.35, 4.971, 0.093], [0.314, 1.388, 1.445], [9.493, 10.444, 7.053], [3.172, 7.218, 5.362], [8.236, 8.411, 4.629], [5.056, 8.193, 1.395], [1.689, 10.457, 9.218], [10.177, 8.216, 9.384], [0.271, 0.598, 4.507], [7.686, 1.8, 8.161]], "O": [[7.507, 9.252, 6.31], [0.495, 3.792, 9.317], [6.183, 9.707, 0.852], [3.617, 2.328, 10.24], [1.19, 10.911, 2.795], [8.637, 9.07, 8.388], [5.46, 1.36, 0.896], [10.251, 1.906, 3.261], [4.051, 9.048, 5.357], [6.495, 4.328, 4.997], [2.467, 4.531, 3.353], [8.307, 1.072, 6.244], [3.74, 7.018, 0.166], [10.374, 4.287, 6.344], [3.948, 0.229, 7.213], [4.062, 2.728, 7.75], [6.528, 2.769, 6.758], [6.579, 5.315, 7.469], [5.474, 8.276, 7.725], [6.663, 6.929, 1.626], [4.107, 5.084, 8.559], [7.525, 4.394, 10.815], [9.658, 5.659, 1.222], [4.999, 9.278, 3.072], [3.117, 9.487, 1.352], [1.825, 3.606, 6.942], [0.45, 9.388, 10.499], [3.725, 10.74, 9.893], [8.782, 6.599, 9.183], [7.455, 4.497, 2.462], [4.161, 2.642, 5.278], [4.378, 5.651, 5.248], [10.49, 3.251, 1.062], [1.752, 1.499, 8.356], [4.312, 6.592, 2.68], [8.513, 6.707, 6.273], [8.698, 3.385, 4.697], [0.226, 9.591, 7.971], [8.736, 3.555, 7.983], [4.832, 3.818, 2.613], [6.264, 6.739, 9.692], [0.151, 1.247, 6.414], [1.508, 6.176, 1.552], [0.421, 8.418, 1.877], [7.111, 1.913, 2.819], [9.98, 9.952, 5.132], [6.062, 0.293, 4.792], [0.531, 6.755, 10.052], [2.606, 8.603, 9.423], [1.621, 2.408, 4.619], [4.994, 4.512, 0.296], [2.198, 0.032, 5.158], [8.952, 8.263, 0.189], [10.667, 4.949, 3.636], [9.637, 7.635, 3.482], [2.28, 2.301, 1.711], [6.391, 0.21, 8.115], [4.02, 0.752, 2.858], [6.314, 2.56, 9.485], [1.333, 6.319, 5.163], [2.335, 4.588, 10.792], [7.937, 9.726, 3.08], [2.912, 7.115, 7.27], [6.681, 7.261, 4.383], [2.134, 8.142, 3.764], [9.672, 0.206, 1.1], [1.471, 0.686, 10.86], [9.551, 1.094, 8.533]], "Zr": [[6.179, 10.891, 2.484], [4.039, 7.291, 8.84], [9.528, 9.313, 1.759], [5.516, 10.026, 6.408], [6.041, 4.69, 9.452], [1.832, 8.052, 0.423], [6.01, 5.698, 3.477]]}}, "run_times": ["melt and quench on the learned potential PET-MAD-S 1.6 (with VASP's single points, to correct its pressure), 6 runs (99 to 102 atoms): 3,767 to 12,728 s each on 4 vCPUs (AMD EPYC, Intel Xeon).", "r²SCAN+rVV10 relaxation in VASP, 6 runs (99 to 102 atoms): 471 to 1,698 s each on 16 vCPUs (AMD EPYC, Intel Xeon).", "r²SCAN response to a field in VASP, 4 runs (99 to 102 atoms): 890 to 2,166 s each on 16 vCPUs (AMD EPYC, Intel Xeon).", "r²SCAN+rVV10 force constants in VASP, 4 runs (99 to 102 atoms): 552 to 1,102 s each on 16 vCPUs (AMD EPYC).", "r²SCAN+rVV10 elastic constants in VASP, 6 runs (99 to 102 atoms): 890 to 1,618 s each on 16 vCPUs (AMD EPYC).", "HSE06 levels in VASP, 4 runs (99 to 102 atoms): 290 to 377 s each on 16 vCPUs (AMD EPYC).", "r²SCAN optical spectrum in VASP, 4 runs (99 to 102 atoms): 719 to 935 s each on 16 vCPUs (AMD EPYC)."]}